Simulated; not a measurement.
{"formula": "Co3V2O8", "space_group": "Cmc2_1", "property": "surface energy and band edges", "of": {"face": "(1 1 0)", "termination": "O, with half a plane of O at 0.54 Å and CoVO at 1.23 Å beneath it as cut"}, "method": {"name": "r²SCAN+U (U = 2.3 eV on Co and 1 eV on V) on a slab, with HSE06 for the band edges that are marked so", "program": "dft", "known_error": "Magnets with a gap are untested, and on ten faces of other crystals ionisation energies were on average 0.8 eV too low in r²SCAN and 0.4 eV off in HSE06, and up to 1.7 and 1.1 too low. No slab in those tests had a U."}, "notes": ["The slab was started in the crystal's magnetic order, and no other was tried at the face.", "The band edges are the crystal's own, and leave out the face's states in the gap.", "The moments are sizes, for each element's outermost atoms, however deep those lie. Each is within a sphere whose radius is about 0.4 of its atom's shortest bond, so a change in that bond at the face changes the value by that alone.", "The cut isn't flat, but goes round some atoms.", "The cut breaks 18.6 Co–O (2.03 to 2.16 Å) bonds per nm², for the two new faces together.", "The slab is bare and stoichiometric. A learned potential (PET-OMat) chose its cut and starting positions, from which r²SCAN+U relaxed it, with its middle held. A reconstruction may have been missed.", "The remaining notes are on the crystal's structure and ground state.", "The crystal's structure is within 0.1 Å of space group Cmce.", "In our tests on oxides, the gap in r²SCAN with a U missed measured ones by 0.5 eV on average, and was about as often too wide as too narrow.", "r²SCAN+U can choose the wrong magnetic order, or give one to a crystal that really has none.", "With a U, an order of the d orbitals can distort a crystal far more than it really does."], "caution": "Some of these results are doubtful; see the notes after them.", "structure": {"cell": {"a": 6.023, "b": 11.518, "c": 8.294}, "sites": [["Co", "4a", 0, 0.2482, 0], ["Co", "8b", 0.2496, 0.3834, 0.2484], ["V", "4a", 0, 0.1273, 0.3815], ["V", "4a", 0, 0.3725, 0.6189], ["O", "4a", 0, 0.0003, 0.7745], ["O", "4a", 0, 0.2484, 0.247], ["O", "4a", 0, 0.2502, 0.7521], ["O", "4a", 0, 0.4983, 0.7294], ["O", "8b", 0.23, 0.3687, 0.4995], ["O", "8b", 0.2305, 0.1333, 0.5004]], "relaxed_in": "r²SCAN+U (U = 2.3 eV on Co and 1 eV on V)", "starting_structure": "a measured one from the Crystallography Open Database", "slab": {"atoms": 78, "thickness_A": 16.0, "surface_cell": {"a": 6.5, "b": 8.29, "gamma": 90.0}}}, "values": {"surface_energy_J_per_m2": 0.9, "ionisation_energy_eV": 7.51, "electron_affinity_eV": 5.07, "ionisation_energy_hse06_eV": 8.01, "electron_affinity_hse06_eV": 4.7, "gap_at_face_eV": 2.19, "filled_surface_states_above_valence_top_eV": 0.24, "tensile_surface_stress_averaged_over_directions_N_per_m": 0.6, "outer_atoms_move_out_from_slab_middle_A": {"O": 0.14}, "moment_within_spheres_of_topmost_atoms_μB": {"Co": 2.47}, "their_moment_within_spheres_in_the_crystal_μB": {"Co": 2.58}}, "ground_state": {"method": "r²SCAN+U", "program": "dft", "energy_above_hull_meV_per_atom": 0, "magnetic_order": "ferromagnetic"}, "notes_on_the_results": {"notes": ["In HSE06 the crystal and the slab may have their open shells in different states, so its band edges are less sure.", "In the slab's middle, the orbitals that have a U started from the crystal's own filling. Near its faces they went on from a thinner slab's, which had started from that too. The free atoms were slightly shaken. Some or all of the outer Co ions ended in another filling than the crystal's. The outer ions' other fillings weren't searched, and one may lie lower.", "The remaining notes are on the crystal's structure and ground state.", "The crystal's relaxation began in space group Cmce with 26 atoms in the primitive cell, and didn't keep that symmetry."]}, "run_times": {"this_property": ["The learned potential PET-OMat, first guess at the structure, which DFT may not use (26 atoms): 17 s on 4 vCPUs (AMD EPYC).", "The learned potential PET-OMat, screening and relaxations of candidate slabs, 4 runs: from 1.8 min (at most 96 atoms, 1 face) to 18 min (at most 200 atoms, 9 faces) on 16 vCPUs, summing to 30 min.", "r²SCAN+U relaxation in a fixed cell, 7 runs (spin-polarised): from 51 s (26 atoms, 48 k-points, 5 steps) to 11 min (104 atoms, 4 k-points, cell with vacuum, 7 steps) on 16 vCPUs (AMD EPYC), summing to 32 min.", "r²SCAN+U single point (26 atoms, 48 k-points, spin-polarised): 80 s on 4 vCPUs (Intel Xeon).", "r²SCAN+U single point, 7 runs (spin-polarised): from 21 s (26 atoms, 60 k-points) to 2.5 min (78 atoms, 12 k-points, cell with vacuum) on 16 vCPUs (AMD EPYC), summing to 7.9 min.", "r²SCAN+U single point with band energies (78 atoms, 12 k-points, bands at 20 k-points, spin-polarised, cell with vacuum): 5.1 min on 16 vCPUs (AMD EPYC).", "r²SCAN+U single point with band energies (26 atoms, 32 k-points, bands at 1 k-point, spin-polarised): 43 s on 4 vCPUs (Intel Xeon).", "HSE06 single point with band energies (26 atoms, 32 k-points, bands at 2 k-points, spin-polarised): 3.8 min on 16 vCPUs (AMD EPYC).", "HSE06 single point, with its SCF unconverged (52 atoms, 4 k-points, spin-polarised, cell with vacuum): 7.9 min on 16 vCPUs (AMD EPYC).", "HSE06 single point (52 atoms, 4 k-points, spin-polarised, cell with vacuum): 3.0 h on 16 vCPUs (AMD EPYC).", "Together these used 71 vCPU-hours.", "These runs were for 3 cuts of its faces together."]}}